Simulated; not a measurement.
{"formula": "Rb2Ga2O(PO4)2", "space_group": "P-1", "property": "spin–orbit splittings at the band edges", "method": {"name": "r²SCAN with spin–orbit coupling", "program": "dft", "known_error": "In our tests on 11 semiconductors with no atom heavier than tellurium, r²SCAN's split-off energies were typically 5% under the measured ones (in Carrier and Wei, arXiv:cond-mat/0403409), while its gaps are usually too narrow, and its spin splittings have had only one test against measurement (Sakano et al., arXiv:1205.3005)."}, "notes": ["The bands, and so the gap, were made self-consistent with spin–orbit coupling, with no atom moved.", "The crystal has an inversion, which with time reversal keeps every level twofold, so no band's spins are split.", "Coordinates of k are in the reciprocal axes of the conventional cell.", "The remaining notes are on the crystal's structure and ground state.", "The gap in r²SCAN is typically 20 to 30% too narrow, by our tests."], "structure": {"cell": {"a": 4.864, "b": 7.173, "c": 7.676, "alpha": 97.12, "beta": 107.31, "gamma": 108.57}, "sites": [["Rb", "2i", 0.2106, 0.8065, 0.6533], ["Ga", "2i", 0.172, 0.2456, 0.9735], ["P", "2i", 0.3815, 0.6582, 0.2411], ["O", "1a", 0, 0, 0], ["O", "2i", 0.0586, 0.6728, 0.216], ["O", "2i", 0.326, 0.4282, 0.2045], ["O", "2i", 0.3896, 0.226, 0.5677], ["O", "2i", 0.4751, 0.7419, 0.0798]], "relaxed_in": "r²SCAN", "starting_structure": "a calculated one from the Open Quantum Materials Database"}, "values": {"r²SCAN_gap_without_the_coupling_eV": 4.79, "r²SCAN_gap_with_the_coupling_eV": 4.79, "valence_top_at": "near k = (0.5, −0.37, 0.17)", "conduction_bottom_at": "Γ", "valence_spin_splitting_meV": 0, "valence_spin_splitting_coefficient_α_eV_Å": 0, "conduction_spin_splitting_meV": 0, "conduction_spin_splitting_coefficient_α_eV_Å": 0}, "ground_state": {"method": "r²SCAN", "program": "dft", "energy_above_hull_meV_per_atom": 10, "magnetic_order": "none"}, "notes_on_the_results": {"notes": ["Without the coupling, neither edge is a threefold level that lies clear of the other bands, so no split-off energy is given."]}, "run_times": {"this_property": ["r²SCAN+SOC single point with band energies (15 atoms, 48 k-points, with a search for the band edges over many further k-points): 16 s on 16 vCPUs (Intel Xeon)."]}}